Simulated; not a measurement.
{"formula": "Ag2TiSiO5", "space_group": "P4/nmm", "property": "band gap", "method": {"name": "HSE06, without phonons or spin–orbit coupling, but for the values that name the coupling", "program": "dft", "known_error": "In our tests on 25 oxides of early transition metals to which it gave 2 to 4 eV, HSE06 missed the measured gap, mostly an edge of absorption, by 0.4 eV on average, and was usually too wide."}, "values": {"band_gap_eV": 3.04, "gap_type": "direct", "valence_top_at": "Γ", "conduction_bottom_at": "Γ", "least_direct_gap_eV": 3.04, "band_gap_with_spin_orbit_eV": 3.03}, "structure": {"origin_choice": 2, "cell": {"a": 6.473, "c": 5.462}, "sites": [["Ag", "4d", 0, 0, 0], ["Ti", "2c", 0.25, 0.25, 0.437], ["Si", "2b", 0.75, 0.25, 0.5], ["O", "2c", 0.25, 0.25, 0.7475], ["O", "8i", 0.25, 0.5427, 0.3303]], "relaxed_in": "r²SCAN", "starting_structure": "a calculated one from the Alexandria database"}, "ground_state": {"method": "r²SCAN", "program": "dft", "energy_above_hull_meV_per_atom": 37, "band_gap_eV": 1.85, "magnetic_order": "none"}, "notes_on_the_results": {"notes": ["The gap with spin–orbit coupling is HSE06's, less the 0.01 eV that the coupling takes from the gap in r²SCAN on this structure."]}, "run_times": {"this_property": ["HSE06 single point with band energies (18 atoms, 54 k-points, bands at 5 k-points): 26 s on 16 vCPUs (AMD EPYC).", "r²SCAN+SOC single point with band energies (18 atoms, 48 k-points, with a search for the band edges over many further k-points): 11 s on 16 vCPUs (AMD EPYC).", "Together these used 9.9 vCPU-minutes.", "Of these, the runs added for a study of the band edges with spin–orbit coupling (methods run: r²SCAN+SOC) used 2.9 vCPU-minutes.", "A calculation may also rest on runs that weren't added for it."]}}